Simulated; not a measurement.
{"formula": "CsNaLiAs", "space_group": "P2_1/m", "property": "relaxed structure and formation energy", "method": {"name": "r²SCAN+rVV10", "program": "dft"}, "notes": ["The hull is built from a list of measured and predicted phases of these elements, in the same method. Most of those were relaxed by a learned potential and then loosely by DFT, which in a few left the potential's cell as it was.", "The formation energy is relative to bcc Cs, bcc Na, bcc Li and grey As.", "Our list of phases has no other structure of this formula, so none was compared."], "caution": "Some of these results are doubtful; see the notes after them.", "values": {"formation_energy_eV_per_atom": -0.6, "energy_above_hull_meV_per_atom": 22, "cohesive_energy_eV_per_atom": 2.25, "band_gap_eV": 0.86, "gap_is_direct": true, "least_direct_gap_eV": 0.86, "density_g_per_cm3": 3.34, "volume_Å3_per_atom": 29.53, "magnetic_order": "none", "dimensions_of_bonding": 3, "is_polar": false, "nearest_neighbours_Å": {"Li–As": 2.6, "Na–Li": 2.89, "Cs–Li": 3.52}, "neighbours": {"Cs": "4 Li (1 at 3.52, 1 at 3.71 and 2 at 3.96 Å), 4 Na (1 at 3.69, 2 at 3.78 and 1 at 3.96 Å), 4 As (1 at 3.81, 2 at 3.84 and 1 at 4.29 Å) and 2 Cs at 4.22 Å [2 more As at 4.49 Å]", "Na": "1 Li at 2.89 Å, 3 As (2 at 2.91 and 1 at 2.99 Å), 2 Na at 2.97 Å and 4 Cs (1 at 3.69, 2 at 3.78 and 1 at 3.96 Å)", "Li": "3 As (1 at 2.60 and 2 at 2.70 Å), 2 Li at 2.73 Å, 1 Na at 2.89 Å and 4 Cs (1 at 3.52, 1 at 3.71 and 2 at 3.96 Å)", "As": "3 Li (1 at 2.60 and 2 at 2.70 Å), 3 Na (2 at 2.91 and 1 at 2.99 Å) and 4 Cs (1 at 3.81, 2 at 3.84 and 1 at 4.29 Å)"}, "lowest_mixture_of_other_formulas": [{"formula": "Na3As", "space_group": "P6_3/mmc", "share_of_atoms": 0.333, "formation_energy_eV_per_atom": -0.544, "structure_is_from": "the Materials Project"}, {"formula": "Cs2LiAs", "space_group": "Cmcm", "share_of_atoms": 0.333, "formation_energy_eV_per_atom": -0.603, "structure_is_from": "Alexandria"}, {"formula": "CsLi2As", "space_group": "Pmmn", "share_of_atoms": 0.333, "formation_energy_eV_per_atom": -0.72, "structure_is_by_analogy": true}], "energy_above_that_mixture_meV_per_atom": 22}, "structure": {"cell": {"a": 7.297, "b": 4.73, "c": 6.848, "beta": 91.93}, "sites": [["Cs", "2e", 0.226, 0.25, 0.0932], ["Na", "2e", 0.4601, 0.25, 0.6232], ["Li", "2e", 0.0653, 0.25, 0.5729], ["As", "2e", 0.77, 0.25, 0.3492]], "relaxed_in": "r²SCAN+rVV10", "before_relaxation": {"source": "a calculated one from the Open Quantum Materials Database", "space_group": "P2_1/m", "cell": {"a": 7.099, "b": 4.781, "c": 7.148, "beta": 91}, "sites": [["Cs", "2e", 0.2349, 0.25, 0.0849], ["Na", "2e", 0.4614, 0.25, 0.6141], ["Li", "2e", 0.0563, 0.25, 0.5754], ["As", "2e", 0.7747, 0.25, 0.3364]]}}, "notes_on_the_results": {"notes": ["DFT reaches this structure both by itself and after a learned potential has taken the relaxation's first steps. No distortion of lower symmetry was looked for, except any that an order of spins or orbitals brings, so the crystal may be unstable against one.", "Through its 3 As, Na shares edges with 2 Na and 1 Li, and corners with 2 Na (Na–As–Na 109°) and 7 Li. Through its 3 As, Li shares edges with 1 Na and 2 Li, and corners with 7 Na and 2 Li (Li–As–Li 122°). That count leaves out Cs.", "No moments survive from a start with parallel spins.", "The band gap is direct, at Γ.", "At its size, the gap in r²SCAN+rVV10 is typically 20 to 40% too narrow, by our tests, and can be under half the real one."], "on_the_method": {"known_error": "On compounds with a large volume per atom in our tests, it missed measured formation enthalpies by 0.06 eV per atom and volumes by 1.7% on average. Its competing phases and elements may have used any of our builds. Put on one zero, their energies agreed within 0.13 meV per atom in nine of ten, but about one magnetic run in fifty ended in another state."}}, "run_times": {"relaxation_and_ground_state": ["The learned potential PET-MAD, first guess at the structure, which DFT may not use (8 atoms): 9 s on 4 vCPUs (AMD EPYC).", "r²SCAN+rVV10 single point, 3 runs (8 atoms): from 17 s (160 k-points) to 20 s (48 k-points, spin-polarised) on 4 vCPUs (Intel Xeon), summing to 56 s.", "r²SCAN+rVV10 relaxation, 2 runs (8 atoms, 5 steps): 9 s (72 k-points) and 10 s (48 k-points) on 16 vCPUs (Intel Xeon).", "r²SCAN+rVV10 single point with band energies (8 atoms, 100 k-points, bands at 164 k-points): 7 s on 16 vCPUs (Intel Xeon).", "r²SCAN+rVV10 single point with band energies (8 atoms, 100 k-points, bands at 5 k-points): 12 s on 4 vCPUs (Intel Xeon).", "Together these used 12 vCPU-minutes."]}}